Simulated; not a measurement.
{"formula": "Ac2HgO2", "space_group": "I4/mmm", "property": "orbital make-up of the electronic states", "method": {"name": "r²SCAN+rVV10, with Löwdin's projections of the states", "program": "our DFT code", "known_error": "In our tests on 61 crystals, our DFT code and VASP agreed within 0.05 eV on a centre and 1 point on a share nine times in ten, but another choice of orbitals often changes a share by 10 to 60% of itself, and typically moves a centre by 0.1 eV, or by 0.3 for an early metal's d and 0.7 for a metal's p."}, "notes": ["Our DFT code projects the states on free atoms' orbitals, made orthogonal by Löwdin's method, and our own script averages over energy, so counts and shares are approximate.", "A shell's centre is the mean energy of the middle 80% of its filled states, over all its element's atoms, and its marks are the means around their 10% and 90% points. Its count includes its share of the bonds, so a formally empty shell has one too.", "What a shell has below the lowest energy that is counted, as in the 2s bands of N, O and F, is left out, so its count can be short.", "Energies are from the Fermi level, and states are counted down to −12 eV, or −17 for Hg 5d. A shell may have gaps between its marks, so its centre is a mean and needn't be a level. Weight in a distant band can pull a mark far out, and the centre too.", "Densities of states are of both spins, and are converged to about 5%, except beside narrow peaks and in dips. Those at the Fermi level are averaged over about 0.1 eV, so beside a steep edge they take in its tail.", "The rest of the states lies in shells that aren't named, such as most elements' outer s, or in no orbital, as between the atoms. Most metals' empty p shells aren't projected on, so their neighbours' counts and shares take in part of that weight.", "The d shell of Ac is wide enough to take in part of the neighbours' states, so its weight in the filled states and at the Fermi level can be too high.", "The f shell of Ac is empty in the free atom, so its count is mixed in from other states, and its weight in the filled states and at the Fermi level depends much on the projection.", "These states are calculated without spin–orbit coupling, which would split Hg 5d."], "structure": {"cell": {"a": 4.268, "c": 13.41}, "sites": [["Hg", "2a", 0, 0, 0], ["Ac", "4e", 0, 0, 0.3433], ["O", "4d", 0, 0.5, 0.25]], "relaxed_in": "r²SCAN+rVV10", "starting_structure": "a calculated one from the Alexandria database"}, "values": {"filled_shells": {"Hg 5d": {"electrons_per_atom": 9.9, "centre_eV": -7.72, "lower_mark_eV": -7.8, "upper_mark_eV": -7.5}, "Ac 6d": {"electrons_per_atom": 1.5, "centre_eV": -3.91, "lower_mark_eV": -5.9, "upper_mark_eV": -0.4}, "Ac 5f": {"electrons_per_atom": 0.4, "centre_eV": -3.81, "lower_mark_eV": -5.7, "upper_mark_eV": -0.4}, "O 2p": {"electrons_per_atom": 4.6, "centre_eV": -4.71, "lower_mark_eV": -5.4, "upper_mark_eV": -4.0}}, "states_at_the_fermi_level_per_eV_per_atom": 0.47, "mean_states_per_eV_per_atom_in_ranges_from_the_fermi_level": {"−1.5 to 0 eV": 0.27, "−0.3 to 0 eV": 0.34, "0 to 0.3 eV": 0.57, "0 to 1.5 eV": 0.42}, "shares_at_the_fermi_level_percent": {"Ac 6d": 50, "Ac 5f": 12, "O 2p": 8, "the rest": 30}, "states_at_the_fermi_level_per_eV_per_atom_of_its_element": {"Hg 5d": 0.008, "Ac 6d": 0.58, "Ac 5f": 0.14, "O 2p": 0.089}}, "ground_state": {"method": "r²SCAN+rVV10", "program": "our DFT code", "energy_above_hull_meV_per_atom": 0, "magnetic_order": "none"}, "notes_on_the_results": {"notes": ["Within 1.5 eV of the Fermi level the density of states, per eV and atom and averaged over about 0.1 eV, is highest (0.88) at +0.50 eV. It stays above half of that from −0.03 to +0.68 eV. Unaveraged, it is under 0.002, as in a gap or a very light band, from about −3.78 to −1.13 eV.", "The remaining notes are on the crystal's structure and ground state.", "Spin–orbit coupling takes the ground state's density of states at the Fermi level from 0.47 to 0.35 per eV per atom."]}, "run_times": {"this_property": ["Our DFT code, r²SCAN+rVV10 single point with density of states (5 atoms, 9×9×9 k-mesh, 16×16×16 k-mesh for the density of states): 9 s on 16 vCPUs (AMD EPYC)."]}}